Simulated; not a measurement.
{"formula": "CaPd3Au", "space_group": "Imma", "property": "optical response and colour of a metal", "method": {"name": "r²SCAN", "program": "dft", "known_error": "In our tests on 21 metals, its reflectance near 633 nm missed the measured one by 4 percentage points in the median, but by 19 to 28 in copper, TiN and AuAl₂, and in an earlier test by 38 in VN."}, "notes": ["The spectrum is that of independent particles, without local fields or spin–orbit coupling. The free electrons' damping isn't calculated, but taken as 0.1 eV. The transitions between bands are smeared by 0.1 eV, and their lifetimes, which would smooth peaks and dips, are left out.", "A reflectance is a flat surface's at normal incidence, and the colour is that of its mirror reflection in daylight. They and ε are means over polarisations. The film is free-standing and has that mean ε, and the sunlight is AM1.5G. The sphere is far smaller than the wavelength, and a value for a range is a mean over photon energy.", "r²SCAN puts the filled d bands of Au too high, so any transitions from them begin too low, in a true metal by some tenths of an eV.", "The lowest plasmon is taken as the first energy at which ε₁ rises through zero with an ε₂ under 2, or under 5 if that zero is sharp. The strongest peak of energy loss can lie far higher. Over 8 eV ε₁ often grazes zero, so the plasmon can be many eV wide, and another zero could have counted. Its energy hasn't been tested against measurement."], "values": {"unscreened_plasma_energy_of_free_electrons_eV": 4.25, "least_unscreened_plasma_energy_over_polarisations_eV": 3.37, "polarisation_of_plasmon_and_onset": "along b", "lowest_plasmon_eV": 8.37, "interband_onset_eV": null, "reflectance_percent": {"450 nm": 51, "550 nm": 57, "633 nm": 57, "650 nm": 57}, "permittivity_at_633_nm": {"ε1": -2.9, "ε2": 19}, "interband_ε2": {"0.5 eV": 55, "0.75 eV": 30, "1 eV": 23, "1.25 eV": 22, "1.5 eV": 21, "2 eV": 18, "3 eV": 9.8, "5 eV": 5.1}, "plasmonic_quality_−ε1/ε2_at_633_nm": 0.16, "colour_CIELAB": {"L*": 80, "a*": -2, "b*": 5, "C*": 5}, "sunlight_absorbed_by_an_opaque_piece_percent": 40, "daylight_through_a_10_nm_film_percent": 26, "width_of_hyperbolic_range_eV": 0.0, "absorption_of_a_small_sphere_in_water_um2_per_um3": {"400 to 700 nm": 21, "700 to 1350 nm": 6.0}, "mean_interband_ε2_from_800_to_2500_nm": 27}, "structure": {"cell": {"a": 5.285, "b": 7.444, "c": 9.497}, "sites": [["Ca", "4e", 0, 0.25, 0.4993], ["Pd", "4e", 0, 0.25, 0.2053], ["Pd", "8g", 0.25, 0.5659, 0.25], ["Au", "4a", 0, 0, 0]], "relaxed_in": "r²SCAN", "starting_structure": "a calculated one from the Alexandria database"}, "ground_state": {"method": "r²SCAN", "program": "dft", "energy_above_hull_meV_per_atom": 52, "magnetic_order": "none"}, "notes_on_the_results": {"notes": ["The free electrons' plasma energy is 4.25 eV (4.3 along a, 5.0 along b and 3.4 along c). The plasmon is given for light polarised along b, where the crystal conducts best. With the transitions between bands, the lowest plasmon lies at 8.37 eV, where that polarisation's ε₁ rises through zero and ε₂, with the free electrons' part, is 1.7.", "For light polarised along b, the ε₂ of the transitions between bands is already over 1 at 0.3 eV, the lowest energy that is looked at, so no onset is given. A clear window, in which it stays under 1 just above the plasmon, is looked for only where the plasmon lies under 5 eV.", "At 633 nm, by axis, ε is −6.8 + 18i along a, −5.0 + 15i along b and 3.1 + 22i along c. Depending on the polarisation, it reflects 61% along a, 57% along b and 53% along c, a contrast of 7 points by the unrounded values.", "The absorption of a small sphere of it in water has no strong, clear peak between 0.5 and 5 eV, but rises to 89 μm² per μm³ by 5 eV. The sphere's plasmon needs ε₁ near −3.5 and a small ε₂.", "From 0.88 eV to 2.13 eV, ε₁ is negative for one polarisation and positive for another, and that is the widest of several such stretches. But to count as hyperbolic it has to be larger in size than ε₂ in both, and no such range is 0.05 eV wide. Within that stretch it comes nearest at 1.49 eV, where ε is −3.7 + 22i along a, −8.6 + 18i along b and 5.6 + 22i along c."]}, "run_times": {"this_property": ["r²SCAN single point with independent-particle optics (10 atoms, 360 k-points, 179 bands, k·p interpolation between the k-points): 3.5 min on 4 vCPUs (Intel Xeon)."]}}